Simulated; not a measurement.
{"formula": "EuF2", "space_group": "Fm-3m", "property": "the elastic constants, and the bulk, shear and Young's moduli", "method": {"name": "small strains, starting from the crystal as relaxed in optB86b-vdW", "program": "VASP 6.6.1", "run_in": "optB86b-vdW", "as_run": ["VASP strained the relaxed crystal, in optB86b-vdW."], "in_general": "The cell is strained slightly along each independent direction, its atoms are relaxed, and the elastic constants are read from the stresses, in the ground state's own method and magnetic order. The moduli are Hill's means for a dense polycrystal at 0 K. They say how a perfect crystal gives at first, and nothing of when it yields or breaks. Our DFT code, VASP or ABINIT gives the forces and stresses, and our own scripts fit the constants to them. Outside our DFT code they also relax the atoms, and they correct VASP's stress for its cutoff.", "caveats": ["The ground state's runs didn't search the filling of the open d or f shell, so a state of lower energy, perhaps with a gap, may have been missed."]}, "notes": ["VASP strained the relaxed crystal, in optB86b-vdW."], "structure": {"cell": {"a": 5.807}, "sites": [["Eu", "4a", 0, 0, 0], ["F", "8c", 0.25, 0.25, 0.25]], "relaxed_in": "optB86b-vdW", "starting_structure": "a measured one from the Crystallography Open Database"}, "values": {"bulk_modulus_in_GPa": 73, "shear_modulus_in_GPa": 30, "Young's_modulus_in_GPa": 80}, "notes_on_the_results": {"notes": ["Elastic constants in GPa (atoms relaxed under strains of about 2%): C₁₁ = 116, C₁₂ = 51.6, C₄₄ = 29.0.", "A polycrystal, by Hill's mean: bulk modulus 73.2 GPa, shear modulus 30.3 GPa, Young's modulus 79.9 GPa, Poisson's ratio 0.32."]}, "run_times": {"this_calculation": ["The learned potential PET-OMat, finite-difference Hessian to precondition DFT's relaxation, 3 runs (3 atoms): 1 to 10 s each on 4 vCPUs (Intel Xeon), summing to 21 s.", "VASP, optB86b-vdW relaxation in a fixed cell for the elastic constants, 3 runs (3 atoms, 18×18×18 k-mesh, spin-polarised): from 2.2 min (1 step) to 14 min (3 steps) on 16 vCPUs, summing to 29 min.", "Together these used 7.8 vCPU-hours."]}}